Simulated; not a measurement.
{"formula": "Y3NiIn2Ga3", "space_group": "P-62m", "property": "electric field gradients and quadrupole couplings", "method": {"name": "r²SCAN", "program": "our DFT code", "known_error": "In our tests on 74 crystals, 83 quadrupole couplings of various elements lay typically 10% from the measured ones, and within 25% four times in five, though small ones can be far off."}, "notes": ["The gradients are for atoms at rest. Vzz is the tensor's principal value of largest size. A coupling is the size of eQVzz/h, for the isotope's tabulated quadrupole moment Q (Stone, IAEA, INDC(NDS)-0833, 2021).", "Spin–orbit coupling is left out, which can move the gradients at and beside In. In our tests it moved some heavy elements' by next to nothing, and Bi's in Bi₂Se₃ by over half.", "The gradient at Ni is less sure than the known error says. In our repeats of gradients over 0.3 × 10²¹ V/m² that passed our other checks, our DFT code's and VASP's sizes differed by over a quarter at 17 of 48 sites of Ni and 12 of 44 of Ir, against 4% of all others."], "caution": "Some of these results are doubtful; see the notes after them.", "structure": {"cell": {"a": 7.14, "c": 4.316}, "sites": [["Y", "3f", 0.3837, 0, 0], ["Ni", "1a", 0, 0, 0], ["In", "2d", "1/3", "2/3", 0.5], ["Ga", "3g", 0.7763, 0, 0.5]], "relaxed_in": "r²SCAN", "starting_structure": "a calculated one from the Alexandria database"}, "values": {"sites": {"Y": {"Vzz_1e21_V_per_m2": -3.69, "asymmetry": 0.07}, "Ni": {"Vzz_1e21_V_per_m2": 2.58, "asymmetry": 0.0, "isotope": "61Ni", "quadrupole_coupling_size_MHz": 10.1, "highest_NQR_line_MHz": 5.05}, "In": {"Vzz_1e21_V_per_m2": -16.4, "asymmetry": 0.0, "isotope": "115In", "quadrupole_coupling_size_MHz": 306, "highest_NQR_line_MHz": 51.0}, "Ga": {"Vzz_1e21_V_per_m2": -5.39, "asymmetry": 0.87, "Vzz_axis": "along c", "isotope": "69Ga", "quadrupole_coupling_size_MHz": 22.3, "highest_NQR_line_MHz": 12.5}}}, "ground_state": {"method": "r²SCAN", "program": "our DFT code", "energy_above_hull_meV_per_atom": 113, "magnetic_order": "none"}, "notes_on_the_results": {"notes": ["By Löwdin's projections, Ga's p orbital along the axis of Vzz holds 0.93 electrons, and the two across it 0.72 each on average. These counts move charge from anions to cations, so they compare only between sites with like neighbours, and to about 0.03 electron. In our tests such counts followed large changes of a gradient, but not always those of about 10%.", "At Y, Ni and In, a coarser mesh of k-points may change the gradient by up to a quarter, or by 0.04 × 10²¹ V/m² where it is small.", "Where the asymmetry is near 1, Vzz's sign and axis say little."]}, "run_times": {"this_property": ["Our DFT code, r²SCAN single point with electric field gradients (9 atoms, 2,736 k-points): 21 s on 16 vCPUs (AMD EPYC).", "Our DFT code, r²SCAN single point with electric field gradients (9 atoms, 1,215 k-points): 74 s on 4 vCPUs (Intel Xeon).", "Our DFT code, r²SCAN single point (9 atoms, 588 k-points): 45 s on 4 vCPUs (Intel Xeon).", "Together these used 14 vCPU-minutes."]}}